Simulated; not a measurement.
{"formula": "CaTi2F10", "space_group": "C2", "property": "lattice thermal conductivity", "of": {"temperature_K": 300}, "method": {"name": "harmonic phonons by finite displacements in r²SCAN", "program": "Our DFT code for the forces and phonopy 4.13 for the interpolation, with our own scripts for the force constants and sums", "known_error": "In our tests of r²SCAN, 11 of 136 crystals with a measured structure had an imaginary mode, and in 7 crystals whose lowest mode was at 20i to 73i cm⁻¹, VASP's lay within 9 cm⁻¹ of it."}, "notes": ["Wavevectors q are in the reciprocal axes of the conventional cell.", "The remaining notes are on the crystal's structure and ground state.", "The gap of a halide in r²SCAN is typically 25 to 35% too narrow, by our tests."], "caution": "Some of these results are doubtful; see the notes after them.", "structure": {"cell": {"a": 9.067, "b": 6.547, "c": 7.738, "beta": 117.09}, "sites": [["Ca", "2a", 0, 0, 0], ["Ti", "4c", 0.0096, 0.4609, 0.258], ["F", "2a", 0, 0.3993, 0], ["F", "2b", 0, 0.5029, 0.5], ["F", "4c", 0.0189, 0.7309, 0.1954], ["F", "4c", 0.0181, 0.181, 0.7515], ["F", "4c", 0.2275, 0.44, 0.3844], ["F", "4c", 0.2238, 0.4902, 0.862]], "relaxed_in": "r²SCAN", "starting_structure": "a calculated one from the Materials Project"}, "values": {"conductivity_W_per_m_K": null}, "ground_state": {"method": "r²SCAN", "program": "our DFT code", "energy_above_hull_meV_per_atom": 38, "magnetic_order": "none"}, "notes_on_the_results": {"notes": ["No conductivity was calculated, since the Boltzmann equation needs every phonon to be real.", "There are imaginary modes at 3 of the 6 wavevectors that were calculated. The lowest calculated mode is 21i cm⁻¹ at the zone-boundary point q = (1, 0, 0). It has 82% of its kinetic energy on F and 12% on Ti. F moves furthest. So the crystal would probably distort at 0 K, unless zero-point motion prevents it. Heat can make such a structure stable, which harmonic phonons can't show.", "The remaining notes are on the crystal's structure and ground state.", "The crystal lies 38 meV per atom above another structure of this formula, one from our own calculations in space group Pban."]}, "run_times": {"this_property": ["Our DFT code, r²SCAN single point, 43 runs (13 atoms, 4×4×4 k-mesh): 14 to 21 s each on 4 vCPUs (AMD EPYC), summing to 13 min.", "Our DFT code, r²SCAN single point, 139 runs (26 atoms, 32 k-points): 8 to 20 s each on 16 vCPUs, summing to 29 min.", "Our DFT code, r²SCAN DFPT permittivity and Born charges with their ground state (13 atoms, 48 k-points, further k-points of its own for the field's response): 9 s on 16 vCPUs (AMD EPYC).", "phonopy, phonon spectrum and thermal properties from given force constants (13 atoms): 6 s on 4 vCPUs (AMD EPYC).", "phonopy, phonon density of states from given force constants (13 atoms): 4 s on 4 vCPUs (AMD EPYC).", "Together these used 8.7 vCPU-hours."]}}